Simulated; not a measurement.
{"formula": "Ti3SnCN", "space_group": "P-3m1", "property": "plasma frequency and Fermi velocity", "method": {"name": "r²SCAN", "program": "The DFT code and BoltzTraP2 26.3.1", "known_error": "In our tests on 28 metals, its plasma frequencies missed the measured ones by 13% in the median and were mostly too high, most of all in the magnets Fe and FeSn, at 1.7 and 2.6 times the measured."}, "notes": ["BoltzTraP2 interpolated the bands from 348 irreducible k-points. The sums over the Fermi surface are at 300 K, without spin–orbit coupling. The plasma frequency is Drude's, unscreened. All electrons are taken to have one mean free path λ, which isn't calculated. Correlations that make electrons heavier are left out."], "structure": {"cell": {"a": 3.107, "c": 18.59}, "sites": [["Ti", "1a", 0, 0, 0], ["Ti", "1b", 0, 0, 0.5], ["Ti", "2d", "1/3", "2/3", 0.1232], ["Ti", "2d", "1/3", "2/3", 0.3739], ["Sn", "2c", 0, 0, 0.2481], ["C", "2d", "1/3", "2/3", 0.5689], ["N", "2d", "1/3", "2/3", 0.934]], "relaxed_in": "r²SCAN", "starting_structure": "a calculated one from the Open Quantum Materials Database"}, "values": {"plasma_frequency_eV": 3.67, "rms_fermi_velocity_1e5_m_per_s": 3.94, "resistivity_times_mean_free_path_1e-16_ohm_m2": 16.0, "lowest_plasma_frequency_eV": 2.33, "highest_plasma_frequency_eV": 4.19, "resistivity_times_mean_free_path_along_best_axis_1e-16_ohm_m2": 12.1, "resistivity_times_mean_free_path_along_worst_axis_1e-16_ohm_m2": 45.9}, "ground_state": {"method": "r²SCAN", "program": "dft", "energy_above_hull_meV_per_atom": 38, "magnetic_order": "none"}, "notes_on_the_results": {"notes": ["The plasma frequency is 4.19 eV in the ab plane and 2.33 along c, with a root mean square of 3.67. On their own k-mesh, these sums have 0.43 states per eV and atom at the Fermi level.", "The resistivity times λ is 12.1 × 10⁻¹⁶ Ω m² in the ab plane and 45.9 along c, with a harmonic mean of 16.0."]}, "run_times": {"this_property": ["r²SCAN single point with band energies (12 atoms, 441 k-points, bands at 54 k-points): 15 s on 4 vCPUs (AMD EPYC).", "r²SCAN single point with band energies, 4 runs (12 atoms, 441 k-points): from 12 s (bands at 181 k-points) to 17 s (bands at 320 k-points) on 16 vCPUs (AMD EPYC), summing to 60 s.", "BoltzTraP2, band interpolation and Boltzmann transport, 3 runs (12 atoms): from 4 s (8 bands, 54 irreducible k-points) to 6 s (9 bands, 181 irreducible k-points) on 4 vCPUs (Intel Xeon), summing to 15 s.", "Together these used 18 vCPU-minutes."]}}